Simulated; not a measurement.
{"material": "TaMoN on O-terminated diamond(111)", "family": "contacts to diamond", "design": {"semiconductor": "diamond", "face": "(111)", "contact": "TaMoN", "termination": "O"}, "name": "TaMoN on O-terminated diamond(111)", "semiconductor": "diamond", "semiconductor_face": "(111)", "contact": "TaMoN", "contact_structure": "relaxed from COD 1525430", "contact_space_group": "P4/nmm", "spin": "none, so any magnetic order is left out", "terminating_element": "O", "segregated_element": null, "method": "Periodic cells of alternating semiconductor and contact, each with two interfaces and its own orientation of the contact, which takes the strain. The learned potential PET-MAD chose each cell's endings and arrangement. Our DFT code then relaxed all but the semiconductor's middle in r²SCAN (PAW, 480 eV). A barrier joins r²SCAN's Fermi level to the bulk's HSE06 band edges through the electrostatic potential in that middle, with spin–orbit coupling in the valence edge. It and the interface energy are means of the cell's two interfaces. The interface energy is against the bulk semiconductor and the strained contact, whose strain energy is the learned potential's, at the chemical potentials given, which are in the middle of any range that is left free, and against the pure element for any added atoms. That with no reservoir has each cell at the potentials that favour it least, of those that the two crystals allow. A relaxation has settled once its forces are under 0.12 eV/Å and the next step promises under 0.03 eV, or once they are under 0.35 eV/Å and two steps have gained under 0.03 eV.", "check_against_measurements": {"summary": "This method failed its comparison with measurements on such contacts. Against published hole barriers of 38 contacts on bare or terminated diamond, it was 0.62 eV off (root mean square), and 0.31 eV too high on average. The difference between two contacts or terminations was 0.66 eV off, which ties with the 0.67 eV of predicting none. Compounds and interface energies are unchecked. That comparison came before terminated faces were made to keep their order, and a rerun of most of those cases was no better. The calculated gap is 5.30 eV, against a measured 5.47 (as quoted by Baumann and Nemanich, Journal of Applied Physics 83, 2072, 1998). So these values are this method's, and aren't known to be a real contact's.", "properties": {}}, "notes": ["with one cell, the barrier is that of the arrangement found, and another search could give a different one", "the interface energy includes the added atoms' binding, against their own gas or crystal, so it can be negative", "every interface is clean and at 0 K; the search lets the outer 3 to 4 Å of each crystal mix, which for a reactive metal can take up most or all of the contact, as that may be only 11 Å thick", "the search is short and can miss the lowest arrangement, and the barriers have no image lowering or band bending", "the k-mesh is shifted to leave out the zone's centre, so states at a band's very edge aren't sampled; a negative barrier means that the Fermi level lies in the band, and its size is rough", "VASP supplied the band edges' small steps from the k-mesh to the true extrema, and the spin–orbit shift", "each face has one terminating atom for each of its outer atoms, and the search favoured arrangements that keep that layer on it under the contact"], "electron_barrier_eV": 2.8, "hole_barrier_eV": 2.5, "hse06_band_gap_eV": 5.3, "interface_energy_J_per_m2": -6.99, "interface_energy_with_no_reservoir_J_per_m2": -5.44, "values_are": "means over the cells", "cells_without_a_result": 0, "barrier_standard_error_eV": 0.52, "barrier_standard_error_is": "from the 0.52 eV by which such a contact's cells usually scatter", "chemical_potentials_against_the_elements_eV": {"C": 0.0, "Ta": -0.89, "Mo": -0.89, "N": -0.89}, "cells": [{"contact_face": "(001)", "contact_strains_percent": [0.2, -3.6], "area_angstrom2": 27.4, "formula": "C100Mo12N18O10Ta18", "electron_barrier_eV": 2.8, "hole_barrier_eV": 2.5, "interface_energy_J_per_m2": -6.99, "k_mesh": [6, 4, 1], "largest_force_eV_per_angstrom": 0.305, "relaxation_settled": true, "thickest_mixed_layer_angstrom": 0.0, "contact_atoms": 48, "contact_atoms_over_3.6_angstrom_from_the_semiconductors": 42, "structure_from_the_learned_potential": {"lattice_angstrom": [[0.0, 4.361, 0.0], [-6.294, -2.18, 0.0], [0.831, -1.476, 43.747]], "species": ["Ta", "Ta", "Ta", "N", "N", "N", "N", "N", "N", "Ta", "Ta", "Ta", "O", "O", "O", "O", "O", "C", "C", "C", "C", "C", "C", "C", "C", "C", "C", "C", "C", "C", "C", "C", "C", "C", "C", "C", "C", "C", "C", "C", "C", "C", "C", "C", "C", "C", "C", "C", "C", "C", "C", "C", "C", "C", "C", "C", "C", "C", "C", "C", "C", "C", "C", "C", "C", "C", "C", "C", "C", "C", "C", "C", "C", "C", "C", "C", "C", "C", "C", "C", "C", "C", "C", "C", "C", "C", "C", "C", "C", "C", "C", "C", "C", "C", "C", "C", "C", "C", "C", "C", "C", "C", "C", "C", "C", "C", "C", "C", "C", "C", "C", "C", "C", "C", "C", "C", "C", "O", "O", "O", "O", "O", "Ta", "Ta", "Ta", "N", "N", "N", "N", "N", "N", "Ta", "Ta", "Ta", "Mo", "Mo", "Mo", "Mo", "Mo", "Mo", "Ta", "Ta", "Ta", "N", "N", "N", "N", "N", "N", "Ta", "Ta", "Ta", "Mo", "Mo", "Mo", "Mo", "Mo", "Mo"], "cartesian_positions_angstrom": [[-3.155, 1.106, -16.272], [-5.261, -1.068, -16.247], [-1.049, 3.282, -16.246], [-1.061, 1.1, -15.979], [-5.249, 1.115, -15.979], [-3.156, -1.073, -15.958], [-3.151, 1.111, -14.102], [-5.269, -1.043, -14.086], [-1.045, 3.268, -14.087], [-3.159, -1.07, -13.502], [-5.214, 1.175, -13.383], [-1.088, 1.041, -13.39], [-2.471, 0.003, -11.954], [-3.826, 2.192, -11.959], [-0.01, 4.364, -11.949], [-5.036, 0.01, -11.868], [-1.278, 2.191, -11.876], [-2.516, -0.006, -10.529], [-3.794, 2.188, -10.534], [-6.305, 2.183, -10.522], [-5.042, 0.019, -10.496], [-1.269, 2.165, -10.504], [-2.529, 2.904, -10.017], [-3.782, 0.734, -10.015], [-5.046, -1.446, -10.011], [-1.266, 0.725, -10.008], [-6.307, 0.731, -9.998], [-5.041, -1.455, -8.464], [-2.524, 2.906, -8.464], [-3.773, 0.732, -8.468], [-1.264, 0.718, -8.465], [-6.298, 0.73, -8.457], [-6.302, -0.729, -7.954], [-2.52, 1.45, -7.952], [-1.265, 3.632, -7.95], [-5.037, 1.453, -7.951], [-3.78, -0.724, -7.959], [-2.518, 1.455, -6.414], [-1.258, 3.633, -6.414], [-5.033, 1.454, -6.411], [-6.296, -0.727, -6.412], [-3.777, -0.725, -6.417], [0.0, -0.001, -5.904], [-3.774, 2.181, -5.906], [-1.263, 2.182, -5.9], [-2.517, 0.002, -5.907], [-5.035, 0.0, -5.903], [-0.003, 0.003, -4.364], [-3.779, 2.189, -4.368], [-1.262, 2.184, -4.361], [-2.518, 0.006, -4.367], [-5.039, 0.006, -4.365], [-5.039, -1.447, -3.852], [-2.522, 2.914, -3.851], [-3.778, 0.735, -3.858], [-0.002, 2.911, -3.851], [-1.261, 0.732, -3.85], [-5.036, -1.454, -2.313], [-2.518, 2.907, -2.313], [-3.777, 0.727, -2.313], [0.0, 2.907, -2.313], [-1.259, 0.727, -2.313], [-3.777, -0.727, -1.799], [-1.259, 3.634, -1.799], [-2.518, 1.454, -1.799], [-5.036, 1.454, -1.799], [0.0, 1.454, -1.799], [-3.777, -0.727, -0.257], [-1.259, 3.634, -0.257], [-2.518, 1.454, -0.257], [-5.036, 1.454, -0.257], [0.0, 1.454, -0.257], [-2.518, 0.0, 0.257], [0.0, 4.361, 0.257], [-1.259, 2.18, 0.257], [-3.777, 2.18, 0.257], [-5.036, 0.0, 0.257], [-2.518, 0.0, 1.799], [0.0, 4.361, 1.799], [-1.259, 2.18, 1.799], [-3.777, 2.18, 1.799], [-5.036, 0.0, 1.799], [-1.259, 0.727, 2.313], [-5.036, -1.454, 2.313], [0.0, 2.907, 2.313], [-2.518, 2.907, 2.313], [-3.777, 0.727, 2.313], [-1.265, 0.728, 3.856], [-5.036, -1.455, 3.85], [-0.002, 2.908, 3.854], [-2.52, 2.91, 3.851], [-3.782, 0.731, 3.854], [-1.26, 3.635, 4.366], [-5.04, 1.454, 4.368], [-2.524, 1.458, 4.365], [0.0, 1.454, 4.366], [-3.779, -0.725, 4.368], [-1.257, 3.632, 5.905], [-2.52, 1.448, 5.902], [-5.04, 1.445, 5.905], [-6.29, -0.738, 5.908], [-3.782, -0.728, 5.907], [-1.259, 2.171, 6.416], [-3.785, 2.177, 6.42], [-2.52, -0.0, 6.416], [0.0, -0.008, 6.422], [-5.03, -0.006, 6.423], [-1.263, 2.178, 7.954], [-2.518, 0.006, 7.961], [-0.006, 4.351, 7.961], [-3.78, 2.186, 7.973], [-5.036, -0.002, 7.971], [-2.517, 2.925, 8.455], [-6.299, 0.71, 8.462], [-1.258, 0.726, 8.477], [-5.051, -1.465, 8.484], [-3.769, 0.738, 8.488], [-2.522, 2.9, 9.83], [-6.292, 0.734, 9.839], [-1.266, 0.73, 9.907], [-3.73, 0.723, 9.916], [-5.079, -1.459, 9.913], [-0.185, 1.74, 11.34], [-2.351, -0.31, 11.344], [-4.421, 1.804, 11.455], [-0.235, 3.963, 12.04], [-2.308, 1.832, 12.041], [-4.416, -0.373, 12.056], [-4.42, 1.809, 13.921], [-2.326, -0.363, 13.941], [-0.22, 1.802, 13.945], [-0.231, 3.983, 14.204], [-2.315, 1.815, 14.204], [-4.421, -0.372, 14.228], [-4.422, 1.807, 16.138], [-2.322, -0.372, 16.146], [-0.228, 1.806, 16.147], [-2.326, 1.806, 17.671], [-0.226, 3.987, 17.671], [-4.423, -0.374, 17.668], [-4.419, 1.811, 19.529], [-2.322, -0.37, 19.528], [-0.222, 1.811, 19.529], [-2.321, 1.81, 19.878], [-0.224, 3.991, 19.878], [-4.42, -0.37, 19.878], [-4.422, 1.812, 21.828], [-2.324, -0.369, 21.828], [-0.225, 1.812, 21.828], [-2.323, 1.812, 22.173], [-0.226, 3.992, 22.173], [-4.421, -0.369, 22.174], [-4.423, 1.808, 24.038], [-2.326, -0.372, 24.04], [-0.229, 1.808, 24.038], [-2.327, 1.808, 25.568], [-0.227, 3.987, 25.559], [-4.427, -0.372, 25.559]]}, "structure_relaxed_in_r2scan": {"lattice_angstrom": [[0.0, 4.361, 0.0], [-6.294, -2.18, 0.0], [0.828, -1.434, 43.59]], "species": ["Ta", "Ta", "Ta", "N", "N", "N", "N", "N", "N", "Ta", "Ta", "Ta", "O", "O", "O", "O", "O", "C", "C", "C", "C", "C", "C", "C", "C", "C", "C", "C", "C", "C", "C", "C", "C", "C", "C", "C", "C", "C", "C", "C", "C", "C", "C", "C", "C", "C", "C", "C", "C", "C", "C", "C", "C", "C", "C", "C", "C", "C", "C", "C", "C", "C", "C", "C", "C", "C", "C", "C", "C", "C", "C", "C", "C", "C", "C", "C", "C", "C", "C", "C", "C", "C", "C", "C", "C", "C", "C", "C", "C", "C", "C", "C", "C", "C", "C", "C", "C", "C", "C", "C", "C", "C", "C", "C", "C", "C", "C", "C", "C", "C", "C", "C", "C", "C", "C", "C", "C", "O", "O", "O", "O", "O", "Ta", "Ta", "Ta", "N", "N", "N", "N", "N", "N", "Ta", "Ta", "Ta", "Mo", "Mo", "Mo", "Mo", "Mo", "Mo", "Ta", "Ta", "Ta", "N", "N", "N", "N", "N", "N", "Ta", "Ta", "Ta", "Mo", "Mo", "Mo", "Mo", "Mo", "Mo"], "cartesian_positions_angstrom": [[-3.138, 1.076, -16.229], [-5.242, -1.104, -16.214], [-1.032, 3.257, -16.217], [-1.044, 1.076, -15.854], [-5.232, 1.076, -15.858], [-3.137, -1.104, -15.849], [-3.142, 1.076, -14.063], [-5.246, -1.098, -14.05], [-1.024, 3.248, -14.054], [-3.132, -1.109, -13.514], [-5.208, 1.148, -13.426], [-1.072, 1.0, -13.427], [-2.464, -0.011, -11.959], [-3.82, 2.181, -11.957], [0.003, 4.352, -11.956], [-5.02, 0.006, -11.887], [-1.269, 2.161, -11.892], [-2.502, -0.02, -10.551], [-3.781, 2.179, -10.55], [-6.294, 2.174, -10.543], [-5.027, 0.006, -10.522], [-1.252, 2.157, -10.525], [-2.516, 2.892, -10.026], [-3.765, 0.721, -10.026], [-5.034, -1.459, -10.02], [-1.254, 0.714, -10.015], [-6.285, 0.721, -10.01], [-5.03, -1.455, -8.476], [-2.515, 2.899, -8.478], [-3.77, 0.724, -8.48], [-1.258, 0.714, -8.474], [-6.293, 0.721, -8.472], [-6.293, -0.737, -7.963], [-2.515, 1.445, -7.963], [-1.256, 3.627, -7.957], [-5.031, 1.451, -7.967], [-3.768, -0.731, -7.965], [-2.515, 1.449, -6.421], [-1.257, 3.628, -6.418], [-5.036, 1.448, -6.427], [-6.288, -0.726, -6.422], [-3.773, -0.736, -6.423], [0.004, -0.001, -5.916], [-3.778, 2.171, -5.911], [-1.255, 2.174, -5.907], [-2.516, -0.006, -5.912], [-5.026, -0.004, -5.911], [0.002, -0.0, -4.375], [-3.776, 2.174, -4.368], [-1.257, 2.178, -4.365], [-2.513, -0.005, -4.371], [-5.037, -0.0, -4.37], [-5.033, -1.455, -3.856], [-2.518, 2.904, -3.853], [-3.773, 0.719, -3.856], [0.002, 2.909, -3.854], [-1.256, 0.723, -3.854], [-5.036, -1.454, -2.313], [-2.518, 2.907, -2.313], [-3.777, 0.727, -2.313], [0.0, 2.907, -2.313], [-1.259, 0.727, -2.313], [-3.777, -0.727, -1.799], [-1.259, 3.634, -1.799], [-2.518, 1.454, -1.799], [-5.036, 1.454, -1.799], [0.0, 1.454, -1.799], [-3.777, -0.727, -0.257], [-1.259, 3.634, -0.257], [-2.518, 1.454, -0.257], [-5.036, 1.454, -0.257], [0.0, 1.454, -0.257], [-2.518, 0.0, 0.257], [0.0, 4.361, 0.257], [-1.259, 2.18, 0.257], [-3.777, 2.18, 0.257], [-5.036, 0.0, 0.257], [-2.518, 0.0, 1.799], [0.0, 4.361, 1.799], [-1.259, 2.18, 1.799], [-3.777, 2.18, 1.799], [-5.036, 0.0, 1.799], [-1.259, 0.727, 2.313], [-5.036, -1.454, 2.313], [0.0, 2.907, 2.313], [-2.518, 2.907, 2.313], [-3.777, 0.727, 2.313], [-1.256, 0.727, 3.855], [-5.033, -1.454, 3.854], [0.0, 2.909, 3.854], [-2.519, 2.905, 3.853], [-3.777, 0.727, 3.853], [-1.261, 3.633, 4.368], [-5.035, 1.453, 4.369], [-2.518, 1.453, 4.366], [0.004, 1.455, 4.368], [-3.775, -0.726, 4.368], [-1.256, 3.635, 5.91], [-2.519, 1.452, 5.907], [-5.036, 1.456, 5.91], [-6.291, -0.726, 5.909], [-3.776, -0.727, 5.91], [-1.259, 2.177, 6.42], [-3.78, 2.18, 6.426], [-2.516, 0.004, 6.424], [0.001, 0.002, 6.424], [-5.029, 0.0, 6.424], [-1.26, 2.18, 7.959], [-2.516, 0.008, 7.965], [-0.0, 4.355, 7.966], [-3.779, 2.183, 7.973], [-5.026, -0.003, 7.971], [-2.52, 2.926, 8.47], [-6.29, 0.71, 8.465], [-1.257, 0.725, 8.486], [-5.041, -1.462, 8.494], [-3.766, 0.737, 8.498], [-2.534, 2.916, 9.836], [-6.28, 0.717, 9.83], [-1.263, 0.729, 9.898], [-3.725, 0.728, 9.904], [-5.072, -1.457, 9.899], [-0.182, 1.752, 11.366], [-2.34, -0.28, 11.367], [-4.401, 1.826, 11.458], [-0.221, 3.997, 11.99], [-2.292, 1.833, 11.994], [-4.411, -0.357, 12.002], [-4.406, 1.824, 13.791], [-2.312, -0.357, 13.796], [-0.207, 1.824, 13.798], [-0.217, 4.004, 14.155], [-2.301, 1.823, 14.157], [-4.407, -0.357, 14.17], [-4.407, 1.823, 16.036], [-2.309, -0.356, 16.041], [-0.21, 1.822, 16.042], [-2.309, 1.824, 17.579], [-0.21, 4.003, 17.579], [-4.407, -0.357, 17.579], [-4.407, 1.823, 19.448], [-2.309, -0.357, 19.448], [-0.211, 1.823, 19.448], [-2.309, 1.823, 19.8], [-0.211, 4.003, 19.8], [-4.407, -0.358, 19.8], [-4.407, 1.823, 21.732], [-2.309, -0.358, 21.732], [-0.211, 1.822, 21.732], [-2.309, 1.823, 22.084], [-0.211, 4.003, 22.084], [-4.407, -0.358, 22.084], [-4.407, 1.823, 23.953], [-2.309, -0.358, 23.953], [-0.212, 1.822, 23.953], [-2.309, 1.822, 25.496], [-0.211, 4.002, 25.491], [-4.407, -0.357, 25.49]]}}], "notes_on_the_results": {"notes": ["the search could add or remove atoms at the chemical potentials given, as if from a reservoir, and the interface energy includes what that gained; had the two crystals been their only source, with pure elements left over, the same cells would give −5.44 J/m², or less if those elements reacted in turn"]}, "run_times": ["structure search with the learned potential PET-MAD, 2 runs (158 to 260 atoms): 1,575 to 1,946 s each on 16 vCPUs (AMD EPYC).", "r²SCAN relaxation in our DFT code (158 atoms): 844 s on 16 vCPUs (Intel Xeon).", "r²SCAN single point in our DFT code (158 atoms): 332 s on 16 vCPUs (AMD EPYC)."]}